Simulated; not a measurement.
{"formula": "BiOF", "space_group": "P4/nmm", "property": "Bader charges", "method": {"name": "r²SCAN, with Bader's analysis of the density", "program": "our DFT code", "known_error": "In our tests on over 100 crystals, our DFT code's and VASP's mean charges of an element differed by 0.01 e in the median, and by about 0.3 e at most, in perchlorates, where our DFT code's match a calculation with all the electrons."}, "notes": ["A Bader charge is not an oxidation state: in a salt it's usually smaller, and in an alloy it also counts how the atoms share the space.", "Our own script averages the atoms' charges, and gives any maximum of the density on a bond between two like atoms of a non-metal or metalloid to those atoms.", "The values leave out spin–orbit coupling.", "The remaining notes are on the crystal's structure and ground state.", "A crystal with this formula and space group has been made, but this one began from another, predicted structure, and needn't have the same arrangement of atoms.", "With spin–orbit coupling a gap in r²SCAN is usually too narrow, so it needn't be nearer the real one than the gap without."], "structure": {"origin_choice": 2, "cell": {"a": 3.979, "c": 5.764}, "sites": [["Bi", "2c", 0.25, 0.25, 0.2152], ["O", "2a", 0.75, 0.25, 0], ["F", "2b", 0.75, 0.25, 0.5]], "relaxed_in": "r²SCAN", "starting_structure": "a calculated one from the Open Quantum Materials Database"}, "values": {"mean_charges_e": {"Bi": 2.09, "O": -1.27, "F": -0.81}, "mean_basin_volumes_Å3": {"Bi": 17.5, "O": 14.0, "F": 14.1}}, "ground_state": {"method": "r²SCAN", "program": "our DFT code", "energy_above_hull_meV_per_atom": 23, "magnetic_order": "none"}, "notes_on_the_results": {"notes": ["The remaining notes are on the crystal's structure and ground state.", "The crystal lies 23 meV per atom above another structure of this formula, one built by analogy with a form of ScOF, in space group Pbcm.", "Without spin–orbit coupling, a wide gap in r²SCAN of an oxide of Bi is typically within about 10% of the measured edge of absorption."]}, "run_times": {"this_property": ["Our DFT code, r²SCAN single point with Bader charges (6 atoms, 392 k-points): 7 s on 4 vCPUs (AMD EPYC)."]}}